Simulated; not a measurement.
{"formula": "Rb2Ag2VTe4", "space_group": "C222", "property": "orbital make-up of the electronic states", "method": {"name": "r²SCAN+rVV10, with Löwdin's projections of the states", "program": "our DFT code", "known_error": "In our tests on 61 crystals, our DFT code and VASP agreed within 0.05 eV on a centre and 1 point on a share nine times in ten, but another choice of orbitals often changes a share by 10 to 60% of itself, and typically moves a centre by 0.1 eV, or by 0.3 for an early metal's d and 0.7 for a metal's p."}, "notes": ["Our DFT code projects the states on free atoms' orbitals, made orthogonal by Löwdin's method, and our own script averages over energy, so counts and shares are approximate.", "A shell's centre is the mean energy of the middle 80% of its filled states, over all its element's atoms, and its marks are the means around their 10% and 90% points. Its count includes its share of the bonds, so a formally empty shell has one too.", "Energies are from the Fermi level, and states are counted down to −12 eV, or −17 for Rb 4p, V 3d, Te 5s and Te 5p. A shell may have gaps between its marks, so its centre is a mean and needn't be a level. Weight in a distant band can pull a mark far out, and the centre too.", "Densities of states are of both spins, and are converged to about 5%, except beside narrow peaks and in dips. Those at the Fermi level are averaged over about 0.1 eV, so beside a steep edge they take in its tail.", "The empty d shell of Rb isn't projected on, though those of Ca, Sr and Ba are. So the other atoms' figures take in part of that weight, and can read up to about a fifth higher than they would beside one of those three.", "The rest of the states lies in shells that aren't named, such as most elements' outer s, or in no orbital, as between the atoms. Most metals' empty p shells aren't projected on, so their neighbours' counts and shares take in part of that weight.", "These states are calculated without spin–orbit coupling, which would split Rb 4p and Te 5p.", "The remaining notes are on the crystal's structure and ground state.", "r²SCAN+rVV10 can give a metal moments that are too large, or that the real one lacks, and can choose the wrong order."], "caution": "The crystal's structure or ground state is in some doubt; see the notes after the results.", "values": {"filled_shells": {"Rb 4p": {"electrons_per_atom": 6.0, "centre_eV": -11.85, "lower_mark_eV": -12.1, "upper_mark_eV": -11.4}, "Ag 4d": {"electrons_per_atom": 9.9, "centre_eV": -4.45, "lower_mark_eV": -5.0, "upper_mark_eV": -2.7}, "V 3d": {"electrons_per_atom": 3.8, "centre_eV": -1.85, "lower_mark_eV": -3.9, "upper_mark_eV": -0.3}, "Te 5s": {"electrons_per_atom": 1.8, "centre_eV": -11.13, "lower_mark_eV": -11.9, "upper_mark_eV": -9.0}, "Te 5p": {"electrons_per_atom": 4.8, "centre_eV": -2.54, "lower_mark_eV": -4.7, "upper_mark_eV": -0.9}}, "states_at_the_fermi_level_per_eV_per_atom": 0.26, "mean_states_per_eV_per_atom_in_ranges_from_the_fermi_level": {"−1.5 to 0 eV": 0.52, "−0.3 to 0 eV": 0.25, "0 to 0.3 eV": 0.33, "0 to 1.5 eV": 0.35}, "shares_at_the_fermi_level_percent": {"V 3d": 58, "Te 5p": 33, "Ag 4d": 4, "Te 5s": 1, "the rest": 4}, "states_at_the_fermi_level_per_eV_per_atom_of_its_element": {"Ag 4d": 0.047, "V 3d": 1.34, "Te 5s": 0.003, "Te 5p": 0.19}}, "structure": {"cell": {"a": 6.487, "b": 14.288, "c": 6.437}, "sites": [["Rb", "4k", 0.25, 0.25, 0.2639], ["Ag", "2a", 0, 0, 0], ["Ag", "2c", 0.5, 0, 0.5], ["V", "2b", 0, 0.5, 0], ["Te", "8l", 0.2296, 0.3911, 0.7718]], "relaxed_in": "r²SCAN+rVV10", "starting_structure": "a calculated one, made by putting other elements into a structure from the Materials Project or the Crystallography Open Database and relaxing it with the learned potential PET-OMat"}, "ground_state": {"method": "r²SCAN+rVV10", "program": "our DFT code", "energy_above_hull_meV_per_atom": 36, "magnetic_order": "ferromagnetic", "kind_of_order_is_decided_in_this_method": false}, "notes_on_the_results": {"notes": ["Within 1.5 eV of the Fermi level the density of states, per eV and atom and averaged over about 0.1 eV, is highest (0.87) at −1.10 eV. It stays above half of that from −1.43 to −0.63 eV. Within 1.5 eV of the Fermi level it is lowest (0.031) at +0.50 eV.", "The remaining notes are on the crystal's structure and ground state.", "The magnetic order is undecided, since the lowest states are too close to rank with confidence."]}, "run_times": {"this_property": ["Our DFT code, r²SCAN+rVV10 single point with density of states (9 atoms, 6×6×6 k-mesh, 1,210-point k-mesh for the density of states, spin-polarised): 4.7 min on 16 vCPUs (Intel Xeon)."]}}